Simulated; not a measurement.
{"formula": "V4Si2C", "space_group": "Pbam", "property": "optical response and colour of a metal", "method": {"name": "r²SCAN", "program": "dft", "known_error": "In our tests on 21 metals, its reflectance near 633 nm missed the measured one by 4 percentage points in the median, but by 19 to 28 in copper, TiN and AuAl₂, and in an earlier test by 38 in VN."}, "notes": ["The spectrum is that of independent particles, without local fields or spin–orbit coupling. The free electrons' damping isn't calculated, but taken as 0.1 eV. The transitions between bands are smeared by 0.1 eV, and their lifetimes, which would smooth peaks and dips, are left out.", "A reflectance is a flat surface's at normal incidence, and the colour is that of its mirror reflection in daylight. They and ε are means over polarisations. The film is free-standing and has that mean ε, and the sunlight is AM1.5G. The sphere is far smaller than the wavelength, and a value for a range is a mean over photon energy.", "The lowest plasmon is taken as the first energy at which ε₁ rises through zero with an ε₂ under 2, or under 5 if that zero is sharp. The strongest peak of energy loss can lie far higher. Over 8 eV ε₁ often grazes zero, so the plasmon can be many eV wide, and another zero could have counted. Its energy hasn't been tested against measurement."], "structure": {"cell": {"a": 6.483, "b": 8.965, "c": 2.941}, "sites": [["V", "4g", 0.1806, 0.0798, 0], ["V", "4h", 0.1404, 0.7999, 0.5], ["Si", "4g", 0.0643, 0.3659, 0], ["C", "2b", 0, 0, 0.5]], "relaxed_in": "r²SCAN", "starting_structure": "a calculated one from the Alexandria database"}, "values": {"unscreened_plasma_energy_of_free_electrons_eV": 3.06, "least_unscreened_plasma_energy_over_polarisations_eV": 2.41, "polarisation_of_plasmon_and_onset": "along b", "lowest_plasmon_eV": 20.76, "interband_onset_eV": null, "reflectance_percent": {"450 nm": 51, "550 nm": 55, "633 nm": 54, "650 nm": 54}, "permittivity_at_633_nm": {"ε1": 6.5, "ε2": 26}, "interband_ε2": {"0.5 eV": 49, "0.75 eV": 39, "1 eV": 33, "1.25 eV": 30, "1.5 eV": 27, "2 eV": 26, "3 eV": 14, "5 eV": 11}, "colour_CIELAB": {"L*": 79, "a*": 0, "b*": 4, "C*": 4}, "sunlight_absorbed_by_an_opaque_piece_percent": 45, "daylight_through_a_10_nm_film_percent": 19, "width_of_hyperbolic_range_eV": 0.0, "absorption_of_a_small_sphere_in_water_um2_per_um3": {"400 to 700 nm": 13, "700 to 1350 nm": 4.5}, "mean_interband_ε2_from_800_to_2500_nm": 34}, "ground_state": {"method": "r²SCAN", "program": "dft", "energy_above_hull_meV_per_atom": 97, "magnetic_order": "none"}, "notes_on_the_results": {"notes": ["The free electrons' plasma energy is 3.06 eV (2.4 along a, 3.4 along b and 3.2 along c). The plasmon is given for light polarised along b, where the crystal conducts best. That polarisation's ε₁ first rises through zero at 0.67 eV, but with an ε₂ of 45 that is too damped to count as a plasmon. The lowest zero that is sharp, or has little loss, is the plasmon at 20.76 eV.", "For light polarised along b, the ε₂ of the transitions between bands is already over 1 at 0.3 eV, the lowest energy that is looked at, so no onset is given. A clear window, in which it stays under 1 just above the plasmon, is looked for only where the plasmon lies under 5 eV.", "At 633 nm, depending on the polarisation, it reflects 55% along a, 56% along b and 52% along c, a contrast of 4 points.", "The absorption of a small sphere of it in water has no strong, clear peak between 0.5 and 5 eV, but rises to 40 μm² per μm³ by 5 eV. The sphere's plasmon needs ε₁ near −3.5 and a small ε₂.", "From 5.34 eV to 6.39 eV, ε₁ is negative for one polarisation and positive for another, and that is the widest of several such stretches. But to count as hyperbolic it has to be larger in size than ε₂ in both, and no such range is 0.05 eV wide. Within that stretch it comes nearest at 5.64 eV, where ε is −1.9 + 11i along a, 2.2 + 10i along b and 3.3 + 12i along c."]}, "run_times": {"this_property": ["r²SCAN single point with independent-particle optics (14 atoms, 330 k-points, 95 empty bands): 37 min on 4 vCPUs (AMD EPYC)."]}}